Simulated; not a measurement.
{"formula": "GaCrV3Se8", "space_group": "R3m", "property": "relaxed structure and formation energy", "method": {"name": "r²SCAN", "program": "dft", "known_error": "On compounds other than oxides and halides in our tests, it missed measured formation enthalpies by 0.06 eV per atom and volumes by 1.6% on average. Its competing phases and elements may have used any of our builds. Put on one zero, their energies agreed within 0.13 meV per atom in nine of ten, but about one magnetic run in fifty ended in another state."}, "notes": ["The hull is built from a list of measured and predicted phases of these elements, in the same method. Most of those were relaxed by a learned potential and then loosely by DFT, which in a few left the potential's cell as it was.", "In our tests the cohesive energies of 22 transition metals missed by 0.4 eV per atom on average, and a compound carries its elements' errors in proportion.", "A label such as Se1 counts that element's sites, in the structure's order.", "Our list of phases has no other structure of this formula, so none was compared.", "The relaxed crystal is itself among the listed phases, one from the Materials Project.", "r²SCAN can choose the wrong magnetic order, or give one to a crystal that really has none."], "caution": "Some of these results are doubtful; see the notes after them.", "structure": {"cell": {"a": 7.292, "c": 18.063}, "sites": [["Ga", "3a", 0, 0, 0], ["Cr", "3a", 0, 0, 0.3761], ["V", "9b", 0.1896, 0.8104, 0.2012], ["Se", "3a", 0, 0, 0.1347], ["Se", "3a", 0, 0, 0.6253], ["Se", "9b", 0.1641, 0.8359, 0.4531], ["Se", "9b", 0.178, 0.822, 0.9501]], "relaxed_in": "r²SCAN", "before_relaxation": {"source": "a calculated one from the Alexandria database", "space_group": "R3m", "cell": {"a": 7.3, "c": 18.109}, "sites": [["Ga", "3a", 0, 0, 0], ["Cr", "3a", 0, 0, 0.3783], ["V", "9b", 0.1904, 0.8096, 0.2015], ["Se", "3a", 0, 0, 0.1362], ["Se", "3a", 0, 0, 0.6268], ["Se", "9b", 0.1655, 0.8345, 0.4538], ["Se", "9b", 0.1806, 0.8194, 0.95]]}}, "values": {"formation_energy_eV_per_atom": -0.909, "energy_above_hull_meV_per_atom": 0, "cohesive_energy_eV_per_atom": 4.03, "band_gap_eV": 0.12, "gap_is_direct": false, "least_direct_gap_eV": 0.24, "density_g_per_cm3": 5.43, "volume_Å3_per_atom": 21.33, "magnetic_order": "ferromagnetic", "kind_of_order_is_decided_in_this_method": true, "net_moment_μB_per_formula_unit": 8.0, "dimensions_of_bonding": 3, "is_polar": true, "nearest_neighbours_Å": {"Ga–Se": 2.42, "V–Se": 2.45, "Cr–Se": 2.5}, "neighbours": {"Ga": "4 Se (3 at 2.42 and 1 at 2.43 Å) [GaSe₄ tetrahedron]", "Cr": "6 Se (3 at 2.50 and 3 at 2.58 Å) [CrSe₆ octahedron, angles 82 to 93°]", "V": "6 Se (3 at 2.45, 2 at 2.66 and 1 at 2.68 Å) and 2 V at 3.14 Å [VSe₆ octahedron, angles 77 to 100°]", "Se1": "1 Ga at 2.43 Å and 3 V at 2.68 Å", "Se2": "3 V at 2.45 Å", "Se3": "2 V at 2.45 Å and 1 Cr at 2.50 Å", "Se4": "1 Ga at 2.42 Å, 1 Cr at 2.58 Å and 2 V at 2.66 Å"}, "shortest_distances_of_other_pairs_Å": {"Cr–V": 3.39}, "lowest_mixture_of_other_formulas": [{"formula": "V5Se8", "space_group": "C2/m", "share_of_atoms": 0.586, "formation_energy_eV_per_atom": -0.98, "structure_is_from": "the Materials Project"}, {"formula": "GaCrSe3", "space_group": "Pnma", "share_of_atoms": 0.385, "formation_energy_eV_per_atom": -0.795, "structure_is_from": "the Materials Project"}, {"formula": "V2Se9", "space_group": "C2/c", "share_of_atoms": 0.029, "formation_energy_eV_per_atom": -0.478, "structure_is_from": "the Materials Project"}], "energy_above_that_mixture_meV_per_atom": -14}, "notes_on_the_results": {"notes": ["DFT reaches this structure both by itself and after a learned potential has taken the relaxation's first steps. No distortion of lower symmetry was looked for, except any that an order of spins or orbitals brings, so the crystal may be unstable against one.", "Through its 4 Se, Ga shares corners with 3 Cr and 9 V. Through its 6 Se, Cr shares edges with 6 V, and corners with 3 Ga. Through its 6 Se, V shares edges with 2 Cr and 4 V, and corners with 3 Ga.", "The formation energy is relative to α-Ga, antiferromagnetic bcc Cr, bcc V and trigonal Se.", "The band gap runs from the top of the valence bands at a point near k = (0, 0.19, 1.22) in the majority spin to the bottom of the conduction bands at Γ in the other. The least direct gap within one spin lies at the zone-boundary point k = (0, 0, 1.5). Here k is in the reciprocal axes of the conventional cell.", "Calculated moments can open a gap as narrow as this crystal's in one that is really a metal, as r²SCAN's do in TaSe₂, though a real gap may also be wider."]}, "run_times": {"relaxation_and_ground_state": ["The learned potential PET-OMat, first guess at the structure, which DFT may not use (13 atoms): 10 s on 4 vCPUs (AMD EPYC).", "r²SCAN single point, 9 runs: from 15 s (13 atoms, 4×4×4 k-mesh, light settings) to 57 s (13 atoms, 4×4×4 k-mesh, spin-polarised, light settings) on 4 vCPUs (AMD EPYC), summing to 4.7 min.", "r²SCAN single point, 8 runs (spin-polarised): from 15 s (26 atoms, 32 k-points, light settings) to 46 s (26 atoms, 100 k-points) on 16 vCPUs (AMD EPYC), summing to 3.3 min.", "r²SCAN relaxation, 4 runs (spin-polarised): from 23 s (13 atoms, 4×4×4 k-mesh, 5 steps) to 1.8 min (26 atoms, 100 k-points, 5 steps) on 16 vCPUs (AMD EPYC), summing to 3.9 min.", "r²SCAN single point with band energies, 2 runs (13 atoms, 200 k-points, spin-polarised): 27 s (bands at 32 k-points) and 34 s (bands at 60 k-points) on 16 vCPUs (AMD EPYC).", "Together these used 2.5 vCPU-hours."]}}